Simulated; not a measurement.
{"formula": "LiTl2PaTe4", "space_group": "P2/m", "property": "electric field gradients and quadrupole couplings", "method": {"name": "r²SCAN+rVV10", "program": "dft", "known_error": "In our tests on 74 crystals, 83 quadrupole couplings of various elements lay typically 10% from the measured ones, and within 25% four times in five, though small ones can be far off."}, "notes": ["The gradients are for atoms at rest. Vzz is the tensor's principal value of largest size. A coupling is the size of eQVzz/h, for the isotope's tabulated quadrupole moment Q (Stone, IAEA, INDC(NDS)-0833, 2021). A site's number counts its element's sites in the structure's order.", "Spin–orbit coupling is left out, which can move the gradients at and beside Tl, Pa and Te. In our tests it moved some heavy elements' by next to nothing, and Bi's in Bi₂Se₃ by over half.", "We haven't compared a gradient at Tl1 and Tl2 with measurement, so the known error doesn't cover it.", "The remaining notes are on the crystal's structure and ground state.", "Few compounds of Pa have been made, so a missing competing phase is likelier than usual.", "The ground state's two gaps alone don't show whether spin–orbit coupling has inverted the bands.", "With spin–orbit coupling a gap in r²SCAN+rVV10 is usually too narrow, unless the bands are inverted, so it needn't be nearer the real one than the gap without."], "caution": "Some of these results are doubtful; see the notes after them.", "values": {"sites": {"Li": {"Vzz_1e21_V_per_m2": 0.011, "asymmetry": 0.12, "Vzz_axis": "at 13° to its shortest bond (to Te)", "isotope": "7Li", "quadrupole_coupling_size_MHz": 0.01, "highest_NQR_line_MHz": 0.005}, "Tl1": {"Vzz_1e21_V_per_m2": -6.97, "asymmetry": 0.2}, "Tl2": {"Vzz_1e21_V_per_m2": -3.72, "asymmetry": 0.43}, "Pa": {"Vzz_1e21_V_per_m2": null}, "Te1": {"Vzz_1e21_V_per_m2": 6.62, "asymmetry": 0.85}, "Te2": {"Vzz_1e21_V_per_m2": 7.32, "asymmetry": 0.85}}}, "structure": {"cell": {"a": 7.358, "b": 4.447, "c": 8.412, "beta": 107.2}, "sites": [["Li", "1a", 0, 0, 0], ["Tl", "1f", 0, 0.5, 0.5], ["Tl", "1g", 0.5, 0, 0.5], ["Pa", "1e", 0.5, 0.5, 0], ["Te", "2m", 0.2631, 0, 0.7887], ["Te", "2n", 0.2477, 0.5, 0.2107]], "relaxed_in": "r²SCAN+rVV10", "starting_structure": "a calculated one from the Alexandria database"}, "ground_state": {"method": "r²SCAN+rVV10", "program": "dft", "energy_above_hull_meV_per_atom": 12, "magnetic_order": "none"}, "notes_on_the_results": {"notes": ["In 10²¹ V/m², Vzz comes out as −23.0 (asymmetry 0.47) at Pa. That isn't given as a value, since the f shell may be partly filled, and this calculation can't be relied on for which of its orbitals are filled.", "Where the asymmetry is near 1, Vzz's sign and axis say little.", "The remaining notes are on the crystal's structure and ground state.", "In r²SCAN+rVV10, a gap as narrow as this crystal's is often half the real one, or less."]}, "run_times": {"this_property": ["r²SCAN+rVV10 single point with electric field gradients (8 atoms, 140 k-points): 39 s on 4 vCPUs (Intel Xeon)."]}}